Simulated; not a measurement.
{"formula": "Sr2La2MgMnO8", "space_group": "Pmm2", "property": "refractive index and optical absorption", "method": {"name": "r²SCAN+U by independent particles, moved to HSE06's gap, without excitons, local fields, phonons or spin–orbit coupling", "program": "dft", "known_error": "We have no test on magnets, and in our tests on 54 other crystals with direct gaps over 1.2 eV, it missed the refractive index measured below the gap by 3% on average."}, "notes": ["In a magnet one shift for all transitions is crude, and those within an ion's own shell, which colour many such crystals, are missing. r²SCAN+U misplaces the f levels of La, so the transitions from or to them are unreliable.", "The onsets share the error of HSE06's gap. In our tests on 44 magnetic insulators of 3d metals, HSE06 missed the measured gap, mostly an edge of absorption, by 0.7 eV on average, and was usually too wide.", "The remaining notes are on the crystal's structure and ground state.", "In our tests on oxides, the gap in r²SCAN with a U missed measured ones by 0.5 eV on average, and was about as often too wide as too narrow.", "r²SCAN+U can choose the wrong magnetic order, or give one to a crystal that really has none."], "structure": {"cell": {"a": 5.441, "b": 5.442, "c": 12.533}, "sites": [["Sr", "1a", 0, 0, 0], ["Sr", "1a", 0, 0, 0.2821], ["Sr", "1b", 0, 0.5, 0.4975], ["Sr", "1c", 0.5, 0, 0.7846], ["La", "1b", 0, 0.5, 0.7786], ["La", "1c", 0.5, 0, 0.5031], ["La", "1d", 0.5, 0.5, -0.0001], ["La", "1d", 0.5, 0.5, 0.2816], ["Mg", "1c", 0.5, 0, 0.1391], ["Mg", "1d", 0.5, 0.5, 0.6413], ["Mn", "1a", 0, 0, 0.6413], ["Mn", "1b", 0, 0.5, 0.1435], ["O", "1a", 0, 0, 0.4837], ["O", "1a", 0, 0, 0.7979], ["O", "1b", 0, 0.5, 0.2978], ["O", "1b", 0, 0.5, 0.9757], ["O", "1c", 0.5, 0, 0.3179], ["O", "1c", 0.5, 0, 0.9748], ["O", "1d", 0.5, 0.5, 0.4672], ["O", "1d", 0.5, 0.5, 0.8144], ["O", "4i", 0.2408, 0.2446, 0.6413], ["O", "4i", 0.2459, 0.263, 0.1424]], "relaxed_in": "r²SCAN+U (U = 1.7 eV on Mn)", "starting_structure": "a calculated one from the Materials Project"}, "values": {"refractive_index_at_long_wavelengths": 2.06, "electronic_permittivity": 4.24, "refractive_index_at_589_nm": 2.11, "refractive_index_at_589_nm_by_polarisation": {"along a": 2.09, "along b": 2.09, "along c": 2.16}, "birefringence_at_long_wavelengths": 0.067, "birefringence_at_589_nm": 0.078, "abbe_number": 27, "onset_of_direct_absorption_at_1_per_μm_eV": 3.82, "onset_above_band_gap_eV": 0.07, "onset_of_direct_absorption_at_10_per_μm_eV": 4.61, "direct_absorption_at_589_nm_per_μm": 0, "efficiency_of_an_ideal_solar_cell_0.5_μm_thick_by_direct_absorption_percent": 0.2}, "ground_state": {"method": "r²SCAN+U", "program": "dft", "energy_above_hull_meV_per_atom": 0, "magnetic_order": "antiferromagnetic"}, "notes_on_the_results": {"notes": ["Every transition is moved up by 1.15 eV, which makes the least direct gap 3.77 eV, as in HSE06. That is also its band gap, to within 0.02 eV.", "The transition across r²SCAN+U's least direct gap is forbidden or nearly so: its Kane energy 2|p|²/m is under 0.01 eV. The first transition at that point whose mean Kane energy is 1 eV or more lies 1.50 eV higher.", "The polarisations' onsets lie close together: their spread, from where one reaches 1 per μm to where all do, is 0.03 eV.", "Up to 11 eV, the mean ε₂, smoothed by 0.1 eV, has peaks of 3.1 at 5.4 eV, 4.7 at 6.9 eV and 4.9 at 9.0 eV."]}, "run_times": {"this_property": ["HSE06 single point with band energies (56 atoms, 8 k-points, bands at 5 k-points, spin-polarised): 2.4 min on 32 vCPUs (AMD EPYC).", "r²SCAN+U single point with independent-particle optics (56 atoms, 72 k-points, 36-point k-mesh for the optics, 547 bands, k·p interpolation between the k-points, spin-polarised): 4.5 min on 16 vCPUs (AMD EPYC).", "r²SCAN+U single point with independent-particle optics (56 atoms, 72 k-points, 1 k-point for the optics, 242 empty bands, spin-polarised): 7.6 min on 16 vCPUs (AMD EPYC).", "Together these used 4.5 vCPU-hours."]}}